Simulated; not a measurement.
{"formula": "Ho3ReB7", "space_group": "Cmcm", "property": "vacancy", "of": {"defect": "Re vacancy", "charge": 0}, "method": {"name": "r²SCAN supercell, relaxed in a fixed cell", "program": "our DFT code", "known_error": "In 25 pure metals the vacancy's energy was 0.3 eV from the measured one on average and up to 1.1 eV off; no alloy or metallic compound was checked, and of magnetic compounds only two oxides, whose O vacancies were 0.3 and 0.9 eV too high."}, "notes": ["It is in a ferromagnetic supercell of 66 atoms that repeats every 9.3 Å.", "The 4f electrons of Ho are held in the core, so their moments are left out, and their number can't change beside a vacancy.", "In the compound the chemical potential of Re is at most its element's, and wherever it is lower, the vacancy costs less by as much.", "The values leave out spin–orbit coupling.", "The remaining notes are on the crystal's structure and ground state.", "Ho is calculated as trivalent, with its 4f electrons held in the core, so their moment and levels are left out. Its PAW file is pslibrary's, regenerated with an added f projector that was set by agreement with VASP."], "caution": "The crystal's structure or ground state is in some doubt; see the notes after the results.", "structure": {"cell": {"a": 3.515, "b": 15.692, "c": 9.309}, "sites": [["Ho", "4c", 0, 0.2421, 0.25], ["Ho", "8f", 0, 0.1051, 0.5597], ["Re", "4c", 0, 0.0531, 0.25], ["B", "4c", 0, 0.456, 0.25], ["B", "8f", 0, 0.2727, 0.5342], ["B", "8f", 0, 0.368, 0.6504], ["B", "8f", 0, 0.4797, 0.5955]], "relaxed_in": "r²SCAN", "starting_structure": "a calculated one from the Materials Project"}, "values": {"formation_energy_with_its_atom_put_in_its_element_eV": 4.31, "the_same_with_no_atom_moved_eV": 4.64, "element_as": "hcp Re (space group P6_3/mmc)", "change_of_net_moment_without_4f_moments_muB": 0.9}, "ground_state": {"method": "r²SCAN", "program": "our DFT code", "energy_above_hull_meV_per_atom": 0, "magnetic_order_without_4f_moments": "ferromagnetic", "kind_of_order_is_decided_in_this_method": false}, "notes_on_the_results": {"notes": ["Relaxing moves the nearest atoms: 10 B by 0.02 Å outwards on average.", "A learned potential (PET-OMat) gave DFT its first guess, and found no other low minimum by pushing the atoms around this vacancy.", "The remaining notes are on the crystal's structure and ground state.", "The magnetic order is undecided, since the lowest states are too close to rank with confidence. DFT often gives a metal weak moments, outside its 4f shells, that the real one lacks, so this one's may not be real. In the real crystal, ordered 4f spins can induce such weak moments, and set their order.", "A further run with spin–orbit coupling ended with markedly other moments than the ground state's, which may or may not be the coupling's doing."]}, "run_times": {"this_property": ["The learned potential PET-OMat, relaxations of a supercell with a vacancy (65 atoms, 1 defect position): 43 s on 16 vCPUs (AMD EPYC).", "Our DFT code, r²SCAN relaxation in a fixed cell, 2 runs (3×3×3 k-mesh, spin-polarised): 2.2 min (66 atoms, 6 steps) and 3.9 min (65 atoms, 7 steps) on 16 vCPUs (Intel Xeon).", "Our DFT code, r²SCAN single point, 6 runs (spin-polarised): from 44 s (22 atoms, 81 k-points) to 9.9 min (66 atoms, 180 k-points) on 16 vCPUs, summing to 20 min.", "Together these used 7.2 vCPU-hours.", "Its runs, timed or not, include those on the perfect crystal, but not any shared ones behind its element's energy."]}}